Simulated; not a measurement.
{"formula": "Ca3Ag2Ga9", "space_group": "Immm", "property": "electric field gradients and quadrupole couplings", "method": {"name": "r²SCAN", "program": "dft", "known_error": "In our tests on 74 crystals, 83 quadrupole couplings of various elements lay typically 10% from the measured ones, and within 25% four times in five, though small ones can be far off."}, "notes": ["The gradients are for atoms at rest. Vzz is the tensor's principal value of largest size. A coupling is the size of eQVzz/h, for the isotope's tabulated quadrupole moment Q (Stone, IAEA, INDC(NDS)-0833, 2021). A site's number counts its element's sites in the structure's order."], "caution": "Some of these results are doubtful; see the notes after them.", "values": {"sites": {"Ca1": {"Vzz_1e21_V_per_m2": -0.79, "asymmetry": 0.79, "isotope": "43Ca", "quadrupole_coupling_size_MHz": 0.779, "highest_NQR_line_MHz": 0.156}, "Ca2": {"Vzz_1e21_V_per_m2": 0.74, "asymmetry": 0.32, "isotope": "43Ca", "quadrupole_coupling_size_MHz": 0.729, "highest_NQR_line_MHz": 0.155}, "Ag": {"Vzz_1e21_V_per_m2": -0.95, "asymmetry": 0.95}, "Ga1": {"Vzz_1e21_V_per_m2": -1.59, "asymmetry": 0.72, "Vzz_axis": "along a", "isotope": "69Ga", "quadrupole_coupling_size_MHz": 6.56, "highest_NQR_line_MHz": 3.55}, "Ga2": {"Vzz_1e21_V_per_m2": 5.61, "asymmetry": 0.83, "Vzz_axis": "at 78° to its shortest bond (to Ga)", "isotope": "69Ga", "quadrupole_coupling_size_MHz": 23.2, "highest_NQR_line_MHz": 12.9}, "Ga3": {"Vzz_1e21_V_per_m2": 1.57, "asymmetry": 0.82, "Vzz_axis": "along c", "isotope": "69Ga", "quadrupole_coupling_size_MHz": 6.5, "highest_NQR_line_MHz": 3.6}}}, "structure": {"cell": {"a": 4.345, "b": 9.617, "c": 12.891}, "sites": [["Ca", "2a", 0, 0, 0], ["Ca", "4i", 0, 0, 0.2999], ["Ag", "4h", 0, 0.1853, 0.5], ["Ga", "2d", 0.5, 0, 0.5], ["Ga", "8l", 0, 0.2789, 0.1452], ["Ga", "8l", 0, 0.3678, 0.3413]], "relaxed_in": "r²SCAN", "starting_structure": "a calculated one from the Alexandria database"}, "ground_state": {"method": "r²SCAN", "program": "dft", "energy_above_hull_meV_per_atom": 1, "magnetic_order": "none"}, "notes_on_the_results": {"notes": ["At Ga1, a coarser mesh of k-points changes the gradient by 6%.", "By Löwdin's projections, Ga1's p orbital along the axis of Vzz holds 0.93 electrons, and the two across it 0.74 each on average; Ga2's p orbital along the axis of Vzz holds 0.66 electrons, and the two across it 0.79 each on average; Ga3's p orbital along the axis of Vzz holds 0.79 electrons, and the two across it 0.78 each on average. These counts move charge from anions to cations, so they compare only between sites with like neighbours, and to about 0.03 electron. In our tests an imbalance of under 0.2 electron followed the gradient poorly.", "At Ca1, Ca2 and Ag, a coarser mesh of k-points may change the gradient by up to a quarter, or by 0.04 × 10²¹ V/m² where it is small.", "Where the asymmetry is near 1, Vzz's sign and axis say little."]}, "run_times": {"this_property": ["r²SCAN single point with electric field gradients, 2 runs (14 atoms): 12 s (324 k-points) and 17 s (675 k-points) on 16 vCPUs (AMD EPYC).", "r²SCAN single point (14 atoms, 324 k-points): 23 s on 16 vCPUs (AMD EPYC).", "Together these used 14 vCPU-minutes."]}}